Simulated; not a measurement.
{"formula": "NpO2(CO3)", "space_group": "Imm2", "property": "relaxed structure and formation energy", "method": {"name": "r²SCAN+rVV10", "program": "dft", "known_error": "On compounds of Pa to Cm in our tests, with or without rVV10, it missed over 50 measured formation enthalpies by 0.07 to 0.08 eV per atom and 147 volumes by 2.2% on average."}, "notes": ["A learned potential took the relaxation's first steps, and DFT finished it. No distortion of lower symmetry was looked for, except any that an order of spins or orbitals brings, so the crystal may be unstable against one.", "The values with spin–orbit coupling rest on a further run, with no atom moved and the spins started along c. All the others leave it out. With Pa to Cm we haven't tested the coupling's effect on the formation energy against measurement, and it can differ much between functionals and between programs.", "The hull is built from a list of measured and predicted phases of these elements, in the same method. Most of those were relaxed by a learned potential and then loosely by DFT, which in a few left the potential's cell as it was.", "In our tests the cohesive energies of Th to Cm missed by up to 1 eV per atom.", "A label such as O1 counts that element's sites, in the structure's order.", "A partly filled 5f shell has several states in r²SCAN, and a calculation can end in one that is up to 0.1 eV per atom above the lowest, with another gap and another ranking of the magnetic orders.", "The moments on neptunium are the spins alone, without the orbital moment, which opposes the spin and is usually as large or larger. The real moments on neptunium, and their order, may be quite different, or they may vanish.", "Neptunium has no stable isotope, so this crystal is radioactive.", "Its gap is called direct or indirect in the zone of the magnetic cell, which is twice as large as the crystal's primitive cell and folds its bands. r²SCAN puts the filled 5f levels of neptunium too high and the empty ones too low, so the real gap may be much wider than r²SCAN's, as it was by 1.5 to 2 eV in our tests of three dioxides.", "With spin–orbit coupling a gap in r²SCAN+rVV10 is usually too narrow, so it needn't be nearer the real one than the gap without.", "r²SCAN+rVV10 can choose the wrong magnetic order, or give one to a crystal that really has none."], "values": {"formation_energy_eV_per_atom": -2.347, "energy_above_hull_meV_per_atom": 0, "cohesive_energy_eV_per_atom": 6.18, "band_gap_eV": 0.97, "gap_is_direct": true, "least_direct_gap_eV": 0.97, "density_g_per_cm3": 5.92, "volume_Å3_per_atom": 13.19, "magnetic_order": "antiferromagnetic", "kind_of_order_is_decided_in_this_method": true, "net_moment_μB_per_formula_unit": 0.0, "formation_energy_with_spin_orbit_eV_per_atom": -2.355, "band_gap_with_spin_orbit_eV": 0.71, "dimensions_of_bonding": 2, "is_polar": true, "nearest_neighbours_Å": {"C–O": 1.27, "Np–O": 1.74}, "neighbours": {"Np": "8 O (2 at 1.74, 4 at 2.43 and 2 at 2.53 Å, the nearest two 180° apart) [distorted NpO₈ hexagonal bipyramid]", "C": "3 O (2 at 1.27 and 1 at 1.30 Å)", "O1": "1 C at 1.30 Å and 2 Np at 2.43 Å", "O2": "1 C at 1.27 Å and 2 Np at 2.43 and 2.53 Å", "O3": "1 Np at 1.74 Å"}, "lowest_mixture_of_other_formulas": [{"formula": "NpO3", "space_group": "I4/mcm", "share_of_atoms": 0.571, "formation_energy_eV_per_atom": -2.945, "structure_is_by_analogy": true}, {"formula": "CO2", "space_group": "Pa-3", "share_of_atoms": 0.429, "formation_energy_eV_per_atom": -1.384, "structure_is_from": "the Materials Project"}], "energy_above_that_mixture_meV_per_atom": -71}, "structure": {"cell": {"a": 4.814, "b": 8.986, "c": 4.27}, "sites": [["Np", "2a", 0, 0, 0], ["C", "2b", 0, 0.5, 0.1169], ["O", "2b", 0, 0.5, 0.4202], ["O", "4c", 0.2632, 0, 0.487], ["O", "4d", 0, 0.1936, 0.9984]], "relaxed_in": "r²SCAN+rVV10", "before_relaxation": {"source": "a calculated one, made by putting other elements into a structure from the Materials Project or the Crystallography Open Database and relaxing it with the learned potential PET-OMat", "space_group": "Imm2", "cell": {"a": 4.865, "b": 9.767, "c": 4.365}, "sites": [["Np", "2a", 0, 0, 0], ["C", "2b", 0, 0.5, 0.1201], ["O", "2b", 0, 0.5, 0.4202], ["O", "4c", 0.2632, 0, 0.4913], ["O", "4d", 0, 0.1813, 0.9984]]}}, "notes_on_the_results": {"notes": ["Through its 8 O, Np shares edges with 2 Np and 2 C, and corners with 2 Np and 2 C. Through its 3 O, C shares edges with 2 Np, and corners with 2 Np.", "The strongest bonds, judged by their lengths, form layers, and the shortest contact between those is C–O at 2.80 Å.", "The formation energy is relative to α-Np, graphite and O₂ molecules.", "Another structure of this formula, one built by analogy with a form of UCO₅, in space group Pmmn, is level with the crystal, and has nearly the same volume.", "The relaxed crystal is itself among the listed phases, one built by analogy with a form of UCO₅."]}, "run_times": {"relaxation_and_ground_state": ["r²SCAN+rVV10 single point, 6 runs: from 24 s (7 atoms, 240 k-points, light settings) to 53 s (7 atoms, 256 k-points, spin-polarised, light settings) on 4 vCPUs (Intel Xeon), summing to 4.4 min.", "r²SCAN+rVV10 single point, 16 runs (spin-polarised): from 15 s (7 atoms, 256 k-points, light settings) to 1.8 min (14 atoms, 128 k-points, light settings) on 16 vCPUs (Intel Xeon), summing to 11 min.", "r²SCAN+rVV10 relaxation, 6 runs (spin-polarised): from 43 s (7 atoms, 432 k-points, 2 steps) to 4.2 min (14 atoms, 90 k-points, 10 steps) on 16 vCPUs (Intel Xeon), summing to 11 min.", "r²SCAN+rVV10 single point with band energies, 3 runs (14 atoms, spin-polarised): from 29 s (63 k-points, bands at 12 k-points) to 90 s (216 k-points, bands at 24 k-points) on 16 vCPUs (Intel Xeon), summing to 3.5 min.", "r²SCAN+rVV10+SOC single point with band energies, 2 runs (14 atoms, 63 k-points): 2.7 min (bands at 12 k-points) and 7.7 min (with a search for the band edges over many further k-points) on 16 vCPUs (Intel Xeon).", "Together these used 9.7 vCPU-hours."]}}